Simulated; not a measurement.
{"formula": "Ba2YF7", "space_group": "P2_1/c", "property": "orbital make-up of the electronic states", "method": {"name": "r²SCAN, with Löwdin's projections of the states", "program": "our DFT code", "known_error": "In our tests on 61 crystals, our DFT code and VASP agreed within 0.05 eV on a centre and 1 point on a share nine times in ten, but another choice of orbitals often changes a share by 10 to 60% of itself, and typically moves a centre by 0.1 eV, or by 0.3 for an early metal's d and 0.7 for a metal's p."}, "notes": ["Our DFT code projects the states on free atoms' orbitals, made orthogonal by Löwdin's method, and our own script averages over energy, so counts and shares are approximate.", "A shell's centre is the mean energy of the middle 80% of its filled states, over all its element's atoms, and its marks are the means around their 10% and 90% points. Its count includes its share of the bonds, so a formally empty shell has one too.", "What a shell has below the lowest energy that is counted, as in the 2s bands of N, O and F, is left out, so its count can be short.", "Energies are from the valence-band top, and states are counted down to −12 eV, or −17 for Ba 5p. A shell may have gaps between its marks, so its centre is a mean and needn't be a level. Weight in a distant band can pull a mark far out, and the centre too.", "The shares of the highest filled and the lowest empty state are means over any states that are degenerate with them. Those within 0.3 eV can differ, since a flatter band nearby can outweigh that state.", "The empty d shell of Ba is projected on for the shares, and not for the counts.", "The d shells of Ba and Y are wide enough to take in part of the neighbours' states, so their weight in the filled states can be too high.", "These states are calculated without spin–orbit coupling, which would split Ba 5p.", "The remaining notes are on the crystal's structure and ground state.", "The gap of a halide in r²SCAN is typically 25 to 35% too narrow, by our tests."], "caution": "Some of these results are doubtful; see the notes after them.", "values": {"filled_shells": {"Ba 5p": {"electrons_per_atom": 5.9, "centre_eV": -8.19, "lower_mark_eV": -8.4, "upper_mark_eV": -6.8}, "Y 4d": {"electrons_per_atom": 1.0, "centre_eV": -1.75, "lower_mark_eV": -2.8, "upper_mark_eV": -1.0}, "F 2p": {"electrons_per_atom": 5.7, "centre_eV": -1.05, "lower_mark_eV": -2.0, "upper_mark_eV": -0.3}}, "shares_within_0.3_eV_of_the_valence_band_top_percent": {"F 2p": 97, "Ba 5d": 1, "the rest": 2}, "shares_within_0.3_eV_of_the_conduction_band_bottom_percent": {"Y 4d": 21, "Ba 5d": 7, "F 2p": 4, "the rest": 68}, "shares_of_the_highest_filled_state_percent": {"F 2p": 98, "the rest": 2}, "shares_of_the_lowest_empty_state_percent": {"Y 4d": 13, "Ba 5d": 4, "F 2p": 2, "the rest": 81}}, "structure": {"cell": {"a": 5.78, "b": 13.051, "c": 8.791, "beta": 90.62}, "sites": [["Ba", "4e", 0.24, 0.0632, 0.3263], ["Ba", "4e", 0.2385, 0.7215, 0.4419], ["Y", "4e", 0.2777, 0.124, 0.7905], ["F", "4e", 0.0185, 0.1041, 0.5965], ["F", "4e", 0.0179, 0.2475, 0.3099], ["F", "4e", 0.2057, 0.5414, 0.2869], ["F", "4e", 0.2131, 0.1415, 0.0358], ["F", "4e", 0.3755, 0.5737, 0.6271], ["F", "4e", 0.491, 0.1049, 0.5807], ["F", "4e", 0.4916, 0.2334, 0.3032]], "relaxed_in": "r²SCAN", "starting_structure": "a calculated one from the Materials Project"}, "ground_state": {"method": "r²SCAN", "program": "our DFT code", "energy_above_hull_meV_per_atom": 18, "magnetic_order": "none"}, "notes_on_the_results": {"notes": ["The highest energy at which Ba 5p holds most of the states is −7.95 eV, and the next band begins 5.55 eV above that.", "The rest of the states lies in shells that aren't named, such as most elements' outer s, or in no orbital, as between the atoms. At the conduction-band bottom it is so large that the named shells are a poor description. Most metals' empty p shells aren't projected on, so their neighbours' counts and shares take in part of that weight.", "The remaining notes are on the crystal's structure and ground state.", "Learned potentials relaxed some other structures of this formula and put them higher, and DFT didn't calculate them, so one may still be lower."]}, "run_times": {"this_property": ["Our DFT code, r²SCAN single point with density of states, 2 runs (40 atoms, 45 k-points, 350-point k-mesh for the density of states): 2.3 min each on 16 vCPUs (AMD EPYC).", "Of these, the runs added for the analysis of the shells (methods run: r²SCAN) used 37 vCPU-minutes.", "Of these, the runs added for the analysis of the band edges (methods run: r²SCAN) used 36 vCPU-minutes.", "A calculation may also rest on runs that weren't added for it."]}}